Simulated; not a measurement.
{"formula": "GaSF", "space_group": "P3m1", "property": "one free layer's structure and bands, and the energy to peel it off the crystal", "method": {"name": "r²SCAN+rVV10", "program": "dft", "known_error": "In our tests its exfoliation energies lay within the wide scatter of measurements for three crystals and 35% under the one measurement for a fourth, the gaps of 11 monolayers were on average a fifth narrower than tunnelling spectra give on a substrate (which itself narrows them), and the ionisation energies of three dichalcogenides were within 0.15 eV of the usual values on a substrate, so that with the narrow gaps their affinities came out 0.4 to 0.6 eV too large, while wide-gap BN's ionisation energy was 1.5 eV too small."}, "notes": ["A layer's two faces differ, and the crystal's layers all point one way, so the free layer's energy includes that of the field across it, which the crystal lacks.", "The layer is polar, so its ionisation energies and affinities are for its lower face and then its upper one, by the heights in its structure.", "The layer's values leave out spin–orbit coupling.", "The shortest contact between the crystal's layers is S–F.", "The layer was relaxed with about 14 Å of vacuum between its images, keeping its symmetry, and wasn't tested for distortions or unstable vibrations. Its cell is converged to about 0.3% by its stress, with any steps made between relaxations in fixed cells.", "The space group and the ground state are the bulk crystal's, as are the sizes of the errors in the later notes, though their warnings about the method hold for the layer too.", "The remaining notes are on the crystal's structure and ground state.", "The gap in r²SCAN+rVV10 is typically 20 to 30% too narrow, by our tests."], "caution": "Some of these results are doubtful; see the notes after them.", "values": {"exfoliation_energy_meV_per_Å2": 29.4, "exfoliation_energy_meV_per_atom": 112, "layer_band_gap_eV": 4.12, "layer_gap_is_direct": true, "layer_valence_top_at": "Γ", "layer_conduction_bottom_at": "Γ", "layer_ionisation_energy_eV": [10.64, 7.37], "layer_electron_affinity_eV": [6.52, 3.24], "layer_step_in_vacuum_level_eV": 3.28, "layer_magnetic_order": "none", "layer_thickness_between_outermost_nuclei_Å": 2.71, "layer_strain_when_freed_percent": -0.5, "layer_spacing_in_the_crystal_Å": 5.0, "shortest_contact_between_layers_Å": 3.13}, "structure": {"free_layer": {"layer_group_in_its_standard_setting": "p3m1", "cell": {"a": 3.615, "b": 3.615, "gamma": 120.0}, "columns": ["element", "x", "y", "height_Å"], "atoms": [["Ga", 0.3333, 0.6667, 0.366], ["S", 0.0, 0.0, 1.353], ["F", 0.3333, 0.6667, -1.353]], "relaxed_in": "r²SCAN+rVV10"}, "bulk_crystal": {"cell": {"a": 3.634, "c": 4.999}, "sites": [["Ga", "1a", 0, 0, 0], ["S", "1b", "1/3", "2/3", 0.1831], ["F", "1a", 0, 0, 0.6484]], "relaxed_in": "r²SCAN+rVV10", "starting_structure": "a calculated one from the Alexandria database"}}, "ground_state": {"method": "r²SCAN+rVV10", "program": "dft", "energy_above_hull_meV_per_atom": 139, "magnetic_order": "none"}, "notes_on_the_results": {"notes": ["Where the edges lie is less sure than the gap, since other valleys may come close.", "The layer's gap in HSE06 isn't given, since that is set up only for a layer with a gap of its own whose two faces' vacuum levels differ by under 0.5 eV."]}, "run_times": {"this_property": ["r²SCAN+rVV10 single point, 6 runs (3 atoms): from 4 s to 10 s (both of those: 294 k-points) on 4 vCPUs (AMD EPYC), summing to 35 s.", "r²SCAN+rVV10 relaxation in a fixed cell, 3 runs (3 atoms, 49 k-points, cell with vacuum, 5 steps): 8 to 9 s each on 4 vCPUs (AMD EPYC), summing to 25 s.", "r²SCAN+rVV10 single point with band energies, 2 runs (3 atoms, 49 k-points, cell with vacuum): 7 s (bands at 6 k-points) and 11 s (bands at 38 k-points) on 4 vCPUs (AMD EPYC).", "Together these used 5.2 vCPU-minutes."]}}